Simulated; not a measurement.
{"formula": "Ca3Pd8Pt", "space_group": "R-3m", "property": "electric field gradients and quadrupole couplings", "method": {"name": "r²SCAN", "program": "our DFT code", "known_error": "These runs use's own PAW data, which differ from the ground state's."}, "notes": ["The gradients are for atoms at rest. Vzz is the tensor's principal value of largest size. A coupling is the size of eQVzz/h, for the isotope's tabulated quadrupole moment Q (Stone, IAEA, INDC(NDS)-0833, 2021). A site's number counts its element's sites in the structure's order.", "Spin–orbit coupling is left out, which can move the gradients at and beside Pt. In our tests it moved some heavy elements' by next to nothing, and Bi's in Bi₂Se₃ by over half.", "We haven't compared a gradient at Pt with measurement, so the known error doesn't cover it."], "caution": "Some of these results are doubtful; see the notes after them.", "values": {"sites": {"Ca1": {"Vzz_1e21_V_per_m2": 2.86, "asymmetry": 0.0, "isotope": "43Ca", "quadrupole_coupling_size_MHz": 2.82, "highest_NQR_line_MHz": 0.605}, "Ca2": {"Vzz_1e21_V_per_m2": 0.67, "asymmetry": 0.0, "isotope": "43Ca", "quadrupole_coupling_size_MHz": 0.66, "highest_NQR_line_MHz": 0.141}, "Pd1": {"Vzz_1e21_V_per_m2": -3.68, "asymmetry": 0.0, "isotope": "105Pd", "quadrupole_coupling_size_MHz": 58.7, "highest_NQR_line_MHz": 17.6}, "Pd2": {"Vzz_1e21_V_per_m2": -6.22, "asymmetry": 0.54, "isotope": "105Pd", "quadrupole_coupling_size_MHz": 99.3, "highest_NQR_line_MHz": 28.3}, "Pt": {"Vzz_1e21_V_per_m2": -20.2, "asymmetry": 0.0, "Vzz_axis": "along c"}}}, "structure": {"cell": {"a": 5.34, "c": 26.62}, "sites": [["Ca", "3a", 0, 0, 0], ["Ca", "6c", 0, 0, 0.1404], ["Pd", "6c", 0, 0, 0.3326], ["Pd", "18h", 0.1657, 0.8343, 0.2487], ["Pt", "3b", 0, 0, 0.5]], "relaxed_in": "r²SCAN", "starting_structure": "a calculated one from the Open Quantum Materials Database"}, "ground_state": {"method": "r²SCAN", "program": "our DFT code", "energy_above_hull_meV_per_atom": 0, "magnetic_order": "none"}, "notes_on_the_results": {"notes": ["By Löwdin's projections in our DFT code, Pt's d orbitals hold 9.06 electrons, and dxy + dx²−y² − (dxz + dyz)/2 − dz² is +0.17, with z along the axis of Vzz. These counts move charge from anions to cations, so they compare only between sites with like neighbours, and to about 0.03 electron. A positive imbalance makes Vzz more positive, but uneven p orbitals, which aren't counted, often outweigh it.", "The gradient at Pd1, Pd2 and Pt is what is left of large parts that cancel. In our repeats of gradients over 0.3 × 10²¹ V/m² that passed our other checks, our DFT code's and VASP's sizes differed by over a quarter at 3 of 36 sites of Pd.", "At Ca1, Ca2, Pd1 and Pd2, a coarser mesh of k-points may change the gradient by up to a quarter, or by 0.04 × 10²¹ V/m² where it is small."]}, "run_times": {"this_property": ["Our DFT code, r²SCAN single point with electric field gradients (12 atoms, 864 k-points): 2.0 min on 4 vCPUs (Intel Xeon).", "Our DFT code, r²SCAN single point with electric field gradients on a coarser k-mesh as a check (12 atoms, 500 k-points): 80 s on 4 vCPUs (Intel Xeon).", "Our DFT code, r²SCAN single point (12 atoms, 500 k-points): 38 s on 4 vCPUs (AMD EPYC).", "Together these used 16 vCPU-minutes."]}}